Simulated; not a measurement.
{"title": "Co-reactant's ligand exchange, on α-cristobalite SiO₂(101) with 4.9 single silanols per nm²: first Mn(iPr-amd)₂ binds at O–H and loses iPr-amd as HiPr-amd; and in this step NH₃ replaces the grafted group's iPr-amd with NH₂, releasing HiPr-amd", "sort": "co-reactant's ligand exchange", "process": "Steps of this sort occur in a co-reactant's half-cycle of atomic layer deposition. These molecules and this surface are one of many combinations that were calculated for comparison, and need not be a working process.", "equation": "O–Mn(iPr-amd)* + NH₃ → O–Mn(NH₂)* + HiPr-amd", "notation": "A star marks what is bound to the surface. The atoms before a grafted atom count the surface's hydrogens that its ligands have taken, and it may be bonded to more. iPr-amd is N,N'-diisopropylacetamidinato.", "surface": "α-cristobalite SiO₂(101) with 4.9 single silanols per nm², carrying the product of O–H* + Mn(iPr-amd)₂ → O–Mn(iPr-amd)* + HiPr-amd. Its Mn atom is bonded to one O and one OH of the face's own", "molecules": ["Mn(iPr-amd)₂, bis(N,N'-diisopropylacetamidinato)manganese", "NH₃, ammonia", "HiPr-amd, N,N'-diisopropylacetamidine"], "series": [{"series": "on α-cristobalite SiO₂(101) with 4.9 single silanols per nm²: first M(iPr-amd)₂ binds at O–H and loses iPr-amd as HiPr-amd; and in this step NH₃ replaces the grafted group's iPr-amd with NH₂, releasing HiPr-amd", "what_changes": "the central atom M", "here": "Mn"}, {"series": "on α-cristobalite SiO₂(101) with 4.9 single silanols per nm²: first MnL₂ binds at O–H and loses L as HL; and in this step NH₃ replaces the grafted group's L with NH₂, releasing HL", "what_changes": "the ligand L", "here": "iPr-amd"}, {"series": "on α-cristobalite SiO₂(101) with 4.9 single silanols per nm²: first Mn(iPr-amd)₂ binds at O–H and loses iPr-amd as HiPr-amd; and in this step HY replaces the grafted group's iPr-amd with Y, releasing HiPr-amd", "what_changes": "the molecule HY", "here": "NH₃"}], "method": {"slab": "The slab was cut from the bulk crystal, with two sheets of tetrahedra. Its lowest layers are held at the bulk's places, and their cut bonds are capped with H. Its top was annealed with the learned potential PET-MAD-S 1.6, and r²SCAN+rVV10 then chose among several forms. The cell has r²SCAN+rVV10's own lattice constants. For this record DFT relaxed all but the 40 held atoms of the slab's 139 (MnSi₃₂C₈H₃₂N₂O₆₄), in a periodic cell of 12.86 by 12.86 Å at 99° (1.63 nm²) that is 27.5 Å high.", "dft": "Plane-wave PAW DFT in our DFT code, with a cutoff of 540 eV (around which the plane waves fade out), the Γ point alone, Gaussian smearing of 0.01 eV and a dipole correction. Each gas is one molecule in a box, at the same cutoff. Structures were converged on r²SCAN+rVV10's own forces, to 0.03 eV/Å unless a doubt says otherwise, by our optimiser, in which a learned potential only chooses the next point. Each energy is then a single point with a search for lower electronic states, magnetic ones included. The values in HSE06-D3(BJ), rev-vdW-DF2, RPBE and ωB97M-V are such single points on r²SCAN+rVV10's structures, and not those methods' own minima or saddles. RPBE has no dispersion term, so can put a state that dispersion binds, as it does a large adsorbed molecule, far too high.", "search": "Paths were searched with the potential PET-MAD (PET-MAD-S 1.6, learned from r²SCAN without spin), with D3(BJ) added. From 6 choices of reacting atoms it relaxed 224 poses with the bonds half made, tried to climb from 35 of them to saddles, and drove the bonds from 20 other starts, and found 16 paths, repeats included. The choices were of these sorts: at the grafted Mn, with the molecule's hydrogen going straight to the iPr-amd; at the grafted Mn, with the molecule's proton passed on by an OH bonded to one Si; at the grafted Mn, with the molecule's proton passed on by an OH bonded to one Mn and one Si. A second learned potential made 113 further searches for saddles and relaxed 200 poses of the adsorbed gas. 3 of the lowest paths were then tried in DFT. The record gives one that runs downhill from the gas if there is one, and otherwise the lowest, preferring those without side reactions. Each saddle has a negative curvature in DFT, and was followed down on both sides. A lower path, or another reaction altogether, may exist. Any barrier between the gas and the path's start wasn't searched for in DFT.", "zero_point_terms": "They are harmonic, from the vibrations of 17 atoms at and around the reacting bonds, with all the others held. Each is for r²SCAN+rVV10's own states, and needn't suit a method whose value is between others. None is given for a value whose free molecule isn't wholly among those atoms.", "warnings": "The optimiser's points go through the program's interface for dynamics, which can warn of a trajectory's energy whenever the search jumps to an unrelated structure. A real change of electronic state at a given structure shows against its single point, and is then listed as a doubt."}, "known_errors": ["This sort of step missed our check against measurements. Against 4 measured apparent activation energies, of silanes with silica's OH and of water with Al–CH₃, with zero-point terms added, r²SCAN+rVV10 was off by 0.27 eV on average (31% of their mean size), and too low in 2. On the same structures the error was 0.26 eV (30%) in HSE06-D3(BJ), 0.28 eV (33%) in rev-vdW-DF2, 0.48 eV (56%) in RPBE. Of 5 differences over 0.3 eV between those cases, r²SCAN+rVV10 had the right sign in 3, and was off by 0.45 eV (55%) on average. One reference was measured in supercritical CO₂, and one is our slope through two measured rates. No barrier of a metal precursor, or on a nitride, was checked. As a rough test of energies, one molecule's ligand exchanges in r²SCAN+rVV10 released this share of a whole cycle's measured heat, which includes the film's condensation: 72% for Al₂O₃.", "In 97 random steps of this kind, searched with one potential, a second search with twice the tries found a path more than 0.1 eV lower, or one with no barrier, in 16, where barriers averaged 0.9 eV. Three slower ones hadn't ended, and neither search can find a mechanism that wasn't among its routes.", "On our structures, mostly of non-metals, VASP's single points repeated 133 of r²SCAN+rVV10's barriers to 0.008 eV on average (1% of their mean size), and 159 reaction energies to 0.012 eV (1%). A finer k-mesh moved such values by under 0.01 eV on average (under 1%), and by 0.17 eV at most.", "Energies are electronic ones, extrapolated to no smearing, with no zero-point, thermal or entropy terms and no spin–orbit coupling. They hold for this slab and coverage, and the slab's size wasn't varied for this case."], "doubts": ["Some of these results are doubtful; see the notes after them."], "reacting_bonds": {"site_and_mechanism": "at the grafted Mn, with the molecule's hydrogen going straight to the iPr-amd", "bonds_to_form": ["H141–N116", "Mn112–N140"], "bonds_to_break": ["N140–H141"], "bonds_free_to_break_or_stay": ["Mn112–N116", "Mn112–N119"]}, "outcome": "One saddle was found on the path.", "values": [{"quantity": "barrier", "definition": "The energy of the saddle less that of the adsorbed complex. The path itself starts 0.05 eV above the latter, and no barrier between those two was calculated.", "eV": {"r²SCAN+rVV10": 0.9, "HSE06-D3(BJ)": 0.95, "rev-vdW-DF2": 0.86, "RPBE": 0.97, "ωB97M-V": 1.01}, "agreement": "The slab's 4 methods with dispersion span 0.15 eV, or 17% of r²SCAN+rVV10's value.", "zero_point_term_to_add_eV": {"r²SCAN+rVV10": -0.13}}, {"quantity": "saddle's energy from the gas", "definition": "The energy of the saddle less that of the reactants apart. It's negative where the saddle lies below the gas's level.", "eV": {"r²SCAN+rVV10": 0.03, "HSE06-D3(BJ)": 0.09, "rev-vdW-DF2": 0.03, "RPBE": 0.43, "ωB97M-V": 0.14}, "agreement": "The slab's 4 methods with dispersion agree on the sign, and span 0.11 eV.", "zero_point_term_to_add_eV": {"r²SCAN+rVV10": -0.02}}, {"quantity": "reverse barrier", "definition": "The energy of the saddle less that of the path's end.", "eV": {"r²SCAN+rVV10": 0.03, "HSE06-D3(BJ)": 0.04, "rev-vdW-DF2": 0.05, "RPBE": 0.09, "ωB97M-V": 0.11}, "agreement": "The slab's 4 methods with dispersion span 0.08 eV.", "zero_point_term_to_add_eV": {"r²SCAN+rVV10": -0.08}}, {"quantity": "adsorption energy", "definition": "The energy of the adsorbed complex less that of the reactants apart. It's negative where the gas binds, before it reacts. Only places near the reacting sites were searched.", "eV": {"r²SCAN+rVV10": -0.88, "HSE06-D3(BJ)": -0.85, "rev-vdW-DF2": -0.83, "RPBE": -0.54, "ωB97M-V": -0.87}, "agreement": "The slab's 4 methods with dispersion agree on the sign, and span 0.05 eV, or 6% of r²SCAN+rVV10's value. RPBE, without dispersion, has the same sign as r²SCAN+rVV10.", "zero_point_term_to_add_eV": {"r²SCAN+rVV10": 0.11}}, {"quantity": "reaction energy, with further reactions", "definition": "The energy of the products apart less that of the reactants apart. It's negative where the step releases energy. The surface after was relaxed from this path's end, and may not be in its lowest form. It isn't that of the equation as written, since other bonds have changed too (in the surface after the step, H101–N140 formed).", "eV": {"r²SCAN+rVV10": -0.05, "HSE06-D3(BJ)": 0.0, "rev-vdW-DF2": -0.11, "RPBE": -0.8, "ωB97M-V": -0.06}, "agreement": "The slab's 4 methods with dispersion span 0.11 eV. RPBE, without dispersion, has the same sign as r²SCAN+rVV10."}, {"quantity": "reaction energy to the lowest product found", "definition": "The same equation's energy, to the lowest product of a separate search over sites and conformers, which a learned potential proposed and DFT relaxed. No path to that product was calculated. This case's series take this value. Its route or site, before it relaxed: at the grafted Mn, with the molecule's hydrogen going straight to the iPr-amd. In it Mn112 is bonded to O105, N140 and O97; N140 is bonded to H143, H142 and Mn112.", "eV": {"r²SCAN+rVV10": 0.91, "HSE06-D3(BJ)": 0.95, "rev-vdW-DF2": 0.79, "RPBE": 0.15, "ωB97M-V": 0.99}, "agreement": "The slab's 4 methods with dispersion agree on the sign, and span 0.20 eV, or 22% of r²SCAN+rVV10's value. RPBE, without dispersion, has the same sign as r²SCAN+rVV10."}, {"quantity": "reaction energy before anything leaves", "definition": "The energy of the path's end less that of the reactants apart.", "eV": {"r²SCAN+rVV10": 0.0, "HSE06-D3(BJ)": 0.05, "rev-vdW-DF2": -0.02, "RPBE": 0.34, "ωB97M-V": 0.03}, "agreement": "The slab's 4 methods with dispersion lie on both sides of zero, and span 0.07 eV.", "zero_point_term_to_add_eV": {"r²SCAN+rVV10": 0.06}}, {"quantity": "desorption energy of what leaves, with further reactions", "definition": "The energy of the products apart less that of the path's end. It includes the surface's relaxation afterwards, and no barrier to it was searched for. It isn't that of the equation as written, since other bonds have changed too (in the surface after the step, H101–N140 formed).", "eV": {"r²SCAN+rVV10": -0.04, "HSE06-D3(BJ)": -0.05, "rev-vdW-DF2": -0.09, "RPBE": -1.14, "ωB97M-V": -0.09}, "agreement": "The slab's 4 methods with dispersion agree on the sign, and span 0.05 eV. RPBE, without dispersion, has the same sign as r²SCAN+rVV10."}], "rate_constants": {"about": "log₁₀ of rates in s⁻¹ over one saddle at one site, by harmonic transition-state theory. Each takes its method's energies, and r²SCAN+rVV10's quantum vibrations of the atoms that the zero-point terms cover, with those under 50 cm⁻¹ raised to that. The spread is that of the methods with dispersion. It isn't the whole error, since tunnelling, other paths, anharmonic motion and the other atoms' entropy are left out. None is given where a barrier is too low for the theory, or from a molecule that the method binds by under 3kT. They haven't been checked against measurements, and aren't rates of growth or etching.", "tables": [{"of": "From the gas over the saddle. It's for a free site and an ideal gas at 1 Torr, and holds while adsorbed molecules mostly desorb again. None is given where they would mostly fill the site.", "rates": [{"celsius": 100, "log10_per_second": {"r²SCAN+rVV10": null, "HSE06-D3(BJ)": null, "rev-vdW-DF2": 2.0, "RPBE": -3.4, "ωB97M-V": null}}, {"celsius": 200, "log10_per_second": {"r²SCAN+rVV10": 1.9, "HSE06-D3(BJ)": 1.2, "rev-vdW-DF2": 1.9, "RPBE": -2.3, "ωB97M-V": 0.7}, "spread_in_decades": 1.2}, {"celsius": 300, "log10_per_second": {"r²SCAN+rVV10": 1.9, "HSE06-D3(BJ)": 1.3, "rev-vdW-DF2": 1.9, "RPBE": -1.6, "ωB97M-V": 0.9}, "spread_in_decades": 1.0}, {"celsius": 400, "log10_per_second": {"r²SCAN+rVV10": 1.9, "HSE06-D3(BJ)": 1.4, "rev-vdW-DF2": 1.9, "RPBE": -1.1, "ωB97M-V": 1.1}, "spread_in_decades": 0.8}]}, {"of": "From the adsorbed complex over the saddle. The molecule can desorb instead, so this doesn't rank gases by how readily they react.", "rates": [{"celsius": 100, "log10_per_second": {"r²SCAN+rVV10": 1.6, "HSE06-D3(BJ)": 1.1, "rev-vdW-DF2": 2.3, "RPBE": 0.8, "ωB97M-V": 0.2}, "spread_in_decades": 2.1}, {"celsius": 200, "log10_per_second": {"r²SCAN+rVV10": 3.9, "HSE06-D3(BJ)": 3.4, "rev-vdW-DF2": 4.4, "RPBE": 3.2, "ωB97M-V": 2.7}, "spread_in_decades": 1.7}, {"celsius": 300, "log10_per_second": {"r²SCAN+rVV10": 5.3, "HSE06-D3(BJ)": 4.9, "rev-vdW-DF2": 5.7, "RPBE": 4.7, "ωB97M-V": 4.4}, "spread_in_decades": 1.3}, {"celsius": 400, "log10_per_second": {"r²SCAN+rVV10": 6.3, "HSE06-D3(BJ)": 6.0, "rev-vdW-DF2": 6.7, "RPBE": 5.9, "ωB97M-V": 5.6}, "spread_in_decades": 1.1}]}]}, "states": {"about": "All of these are r²SCAN+rVV10's, unless a key names another method. An atom's number is its place in the cell, and a bonded neighbour is any atom within about 1.3 times the sum of the covalent radii, which at a saddle can be a mere contact. Energies count from the surface before the step, with any arriving gas far away. An imaginary wavenumber is from DFT's curvature along a direction that the optimiser's model gave, so its size is a lower limit. Stiff vibrations are the harmonic ones above 1300 cm⁻¹, of the atoms around the reacting bonds alone. Atoms' moments are Hirshfeld's. A slab's gap and edges are those of the whole thin slab at its k-points, surface states and underside included, so they aren't the material's own. Where a molecule has no bound empty level, its LUMO is a state of its box. The dipole is the whole cell's, and is positive where its positive end is on top.", "in_order": [{"state": "the surface before the step", "is": "a minimum", "lengths_Å": {"Mn112–N116": 2.12, "Mn112–N119": 2.11}, "stiff_vibrations_per_cm": [1328, 1339, 1418, 1496, 2942, 2987, 3666, 3757], "bonded_neighbours_Å": {"Mn112": "O105 1.93, O98 2.24, N119 2.11, N116 2.12", "N116": "C117 1.35, C114 1.47, Mn112 2.12", "N119": "C117 1.32, C120 1.46, Mn112 2.11"}, "bader_charges_e": {"Mn112": 1.44, "N116": -1.3, "N119": -1.33}, "moments_muB": {"cell": 5.0, "Mn112": 4.6}, "gap_eV": {"r²SCAN+rVV10": 3.19, "HSE06-D3(BJ)": 4.58}, "band_edges_from_the_vacuum_eV": {"r²SCAN+rVV10": {"highest_filled": -4.6, "lowest_empty": -1.41}, "HSE06-D3(BJ)": {"highest_filled": -5.56, "lowest_empty": -0.98}}, "dipole_e_Å": 0.64}, {"state": "the arriving gas", "is": "a molecule of NH₃", "lengths_Å": {"N140–H141": 1.01}, "stiff_vibrations_per_cm": [1670, 1671, 3475, 3592, 3594], "bonded_neighbours_Å": {"N140": "H143 1.01, H141 1.01, H142 1.01", "H141": "N140 1.01"}, "bader_charges_e": {"N140": -1.05, "H141": 0.35}, "homo_lumo_gap_eV": {"r²SCAN+rVV10": 6.23, "HSE06-D3(BJ)": 6.76}}, {"state": "the adsorbed complex", "is": "a minimum off the path, the lowest that was found with the gas whole, which may lie at another site", "energy_eV": -0.88, "lengths_Å": {"N140–H141": 1.02, "N140–Mn112": 2.22, "H141–Mn112": 2.69}, "bonded_neighbours_Å": {"Mn112": "O105 1.93, N116 2.08, N119 2.18, N140 2.22", "N140": "H143 1.01, H142 1.02, H141 1.02, Mn112 2.22", "H141": "N140 1.02"}, "bader_charges_e": {"Mn112": 1.44, "N140": -1.15, "H141": 0.43, "sum over the atoms from the gas": 0.08}, "moments_muB": {"cell": 5.0, "Mn112": 4.56}, "gap_eV": {"r²SCAN+rVV10": 3.21, "HSE06-D3(BJ)": 4.43}, "dipole_e_Å": 1.01, "other_bonds_since_the_reactants": "O98–Mn112 parted"}, {"state": "the path's start", "is": "a minimum", "energy_eV": -0.82, "lengths_Å": {"H141–N116": 3.94, "Mn112–N140": 2.2, "N140–H141": 1.01, "Mn112–N116": 2.09, "Mn112–N119": 2.2}, "other_bonds_since_the_reactants": "O98–Mn112 parted"}, {"state": "the saddle", "is": "a saddle", "energy_eV": 0.03, "lengths_Å": {"H141–N116": 1.19, "Mn112–N140": 2.05, "N140–H141": 1.44, "Mn112–N116": 2.86, "Mn112–N119": 2.13}, "angles_deg": {"N140–H141–N116": 167, "Mn112–N116–H141": 49, "H141–N140–Mn112": 79, "N116–Mn112–N140": 62, "N119–Mn112–N140": 98}, "imaginary_wavenumber_per_cm": 604, "bonded_neighbours_Å": {"Mn112": "O105 1.94, O97 2.26, N140 2.05, N119 2.13", "N116": "H141 1.19, C117 1.32, C114 1.46", "N119": "C117 1.34, C120 1.48, Mn112 2.13", "N140": "H142 1.01, H143 1.01, Mn112 2.05", "H141": "N116 1.19"}, "bader_charges_e": {"Mn112": 1.45, "N116": -1.3, "N119": -1.28, "N140": -1.28, "H141": 0.51}, "moments_muB": {"cell": 5.0, "Mn112": 4.53, "O105": 0.11}, "gap_eV": {"r²SCAN+rVV10": 3.13, "HSE06-D3(BJ)": 4.21}, "dipole_e_Å": 0.61, "other_bonds_since_the_reactants": "O97–Mn112 formed, and O98–Mn112 parted"}, {"state": "the path's end", "is": "a minimum", "energy_eV": 0.0, "lengths_Å": {"H141–N116": 1.06, "Mn112–N140": 2.0, "N140–H141": 1.8, "Mn112–N116": 2.92, "Mn112–N119": 2.16}, "bonded_neighbours_Å": {"Mn112": "O105 1.95, O97 2.27, N140 2.00, N119 2.16", "N116": "H141 1.06, C117 1.33, C114 1.46", "N119": "C117 1.33, C120 1.48, Mn112 2.16", "N140": "H142 1.01, H143 1.01, Mn112 2.00", "H141": "N116 1.06"}, "bader_charges_e": {"Mn112": 1.44, "N116": -1.3, "N119": -1.28, "N140": -1.31, "H141": 0.49}, "moments_muB": {"cell": 5.0, "Mn112": 4.51, "N140": 0.11}, "gap_eV": {"r²SCAN+rVV10": 2.85, "HSE06-D3(BJ)": 3.97}, "dipole_e_Å": 0.65, "other_bonds_since_the_reactants": "O97–Mn112 formed, and O98–Mn112 parted"}, {"state": "the surface after the step", "is": "a minimum", "lengths_Å": {"Mn112–N140": 2.17}, "stiff_vibrations_per_cm": [1646, 1681, 3364, 3519, 3576, 3692], "bonded_neighbours_Å": {"Mn112": "O97 1.90, O105 1.92, N140 2.17", "N140": "H142 1.01, H101 1.01, H143 1.02, Mn112 2.17"}, "bader_charges_e": {"Mn112": 1.46, "N140": -1.17}, "moments_muB": {"cell": 5.0, "Mn112": 4.58, "O97": 0.12}, "gap_eV": {"r²SCAN+rVV10": 3.5, "HSE06-D3(BJ)": 5.08}, "band_edges_from_the_vacuum_eV": {"r²SCAN+rVV10": {"highest_filled": -5.03, "lowest_empty": -1.53}, "HSE06-D3(BJ)": {"highest_filled": -6.25, "lowest_empty": -1.17}}, "dipole_e_Å": 0.69, "other_bonds_since_the_reactants": "O97–Mn112 and H101–N140 formed, and O97–H101 and O98–Mn112 parted"}, {"state": "the leaving gas", "is": "a molecule of C₈H₁₈N₂", "lengths_Å": {"H141–N116": 1.01}, "stiff_vibrations_per_cm": [1349, 1366, 1513, 1669, 2943, 3055, 3608], "bonded_neighbours_Å": {"N116": "H141 1.01, C117 1.37, C114 1.46", "N119": "C117 1.28, C120 1.45", "H141": "N116 1.01"}, "bader_charges_e": {"N116": -1.21, "N119": -1.26, "H141": 0.38}, "homo_lumo_gap_eV": {"r²SCAN+rVV10": 4.92, "HSE06-D3(BJ)": 5.2}}]}, "structures": {"about": "Positions in Å of the reacting groups and the atoms that hold them, with the vacuum along +z. The slab is periodic in its plane, so two bonded atoms may be printed a cell apart. The minima and saddles are r²SCAN+rVV10's.", "the path's start": "O97 5.27 7.99 13.93; O105 4.85 11.59 14.23; Mn112 3.52 11.05 15.51; C113 3.49 14.48 16.57; C114 2.48 13.64 17.35; C115 2.89 13.54 18.82; N116 2.41 12.32 16.74; C117 1.41 11.48 16.89; C118 0.24 11.70 17.82; N119 1.52 10.38 16.12; C120 0.70 9.19 16.35; C121 -0.49 9.12 15.40; C122 1.58 7.95 16.20; H123 3.19 14.57 15.53; H124 3.58 15.48 17.00; H125 4.47 14.00 16.60; H126 1.50 14.14 17.29; H127 2.18 12.95 19.40; H128 3.87 13.05 18.90; H129 2.97 14.53 19.27; H130 -0.68 11.33 17.38; H131 0.40 11.17 18.76; H132 0.13 12.76 18.05; H133 0.31 9.20 17.38; H134 -1.13 8.26 15.64; H135 -1.10 10.02 15.43; H136 -0.15 8.98 14.37; H137 2.36 7.93 16.96; H138 2.05 7.95 15.21; H139 0.99 7.04 16.28; N140 4.87 9.55 16.40; H141 4.74 9.22 17.35; H142 4.82 8.76 15.76; H143 5.81 9.93 16.32", "the saddle": "O97 5.16 8.13 13.92; O105 4.81 11.40 14.09; Mn112 4.25 9.84 15.09; C113 4.48 13.89 16.79; C114 3.45 13.09 17.58; C115 3.81 13.04 19.07; N116 3.38 11.76 17.02; C117 2.30 11.01 16.91; C118 1.06 11.32 17.70; N119 2.36 9.95 16.08; C120 1.43 8.82 16.31; C121 0.16 8.89 15.46; C122 2.19 7.53 16.02; H123 4.21 13.92 15.73; H124 4.57 14.91 17.17; H125 5.46 13.41 16.86; H126 2.48 13.59 17.46; H127 3.05 12.50 19.64; H128 4.77 12.53 19.20; H129 3.89 14.05 19.48; H130 0.15 11.03 17.17; H131 1.09 10.78 18.64; H132 1.00 12.38 17.94; H133 1.14 8.81 17.36; H134 -0.51 8.07 15.73; H135 -0.38 9.82 15.58; H136 0.40 8.78 14.40; H137 3.05 7.43 16.67; H138 2.53 7.51 14.98; H139 1.54 6.66 16.16; N140 5.44 10.17 16.72; H141 4.41 11.15 16.92; H142 5.56 9.55 17.51; H143 6.34 10.60 16.53", "the path's end": "O97 5.18 8.12 13.91; O105 4.75 11.43 14.11; Mn112 4.33 9.83 15.14; C113 4.48 13.95 16.74; C114 3.45 13.19 17.57; C115 3.80 13.19 19.05; N116 3.39 11.83 17.05; C117 2.32 11.04 16.92; C118 1.08 11.36 17.70; N119 2.43 9.98 16.13; C120 1.48 8.86 16.34; C121 0.23 8.93 15.48; C122 2.24 7.56 16.06; H123 4.21 13.96 15.68; H124 4.57 14.98 17.09; H125 5.46 13.48 16.82; H126 2.48 13.66 17.42; H127 3.06 12.66 19.63; H128 4.77 12.71 19.21; H129 3.87 14.22 19.43; H130 0.18 11.06 17.18; H131 1.11 10.82 18.65; H132 1.02 12.42 17.94; H133 1.18 8.84 17.39; H134 -0.45 8.11 15.74; H135 -0.32 9.87 15.59; H136 0.47 8.81 14.42; H137 3.10 7.46 16.72; H138 2.59 7.54 15.02; H139 1.59 6.69 16.20; N140 5.58 10.08 16.68; H141 4.33 11.35 16.89; H142 5.67 9.48 17.50; H143 6.50 10.45 16.49"}, "notes_on_the_results": {"doubts": ["What leaves is still bonded at the path's end (Mn112–N119), yet its leaving costs little or nothing. The surface's rearrangement afterwards probably hides that cost, so the desorption energy and the largest rise may be far too low.", "By the surface after the step, H101–N140 formed, and O97–H101 parted too. The equation doesn't show that, and the energies include it.", "One of the potential's lowest adsorbed complexes reacted as DFT relaxed it, by this step or another, so there may be a way with no barrier, or a deeper well before the saddle."]}, "run_times": ["search for the lowest product with the learned potential PET-MAD and D3(BJ), 2 runs (143 to 167 atoms): 536 to 1,037 s each on 16 vCPUs (Intel Xeon).", "first guesses at the step's saddles with the learned potential PET-MAD and D3(BJ), 2 runs (143 to 167 atoms): 721 to 783 s each on 16 vCPUs (AMD EPYC, Intel Xeon).", "relaxations with a learned potential, and not DFT, 3 runs (115 to 143 atoms): 27 to 55 s each on one shared H100.", "checks of the proposed structures with the learned potential PET-MAD and D3(BJ), 3 runs (143 to 167 atoms): 132 to 266 s each on 8 vCPUs (AMD EPYC, Intel Xeon).", "r²SCAN+rVV10 relaxation in our DFT code, with the learned potential PET-MAD choosing the steps, 17 runs (112 to 143 atoms): 32 to 1,352 s each on 16 vCPUs (AMD EPYC, Intel Xeon).", "r²SCAN+rVV10 single point in our DFT code, with a search for lower electronic states, 20 runs (112 to 143 atoms): 43 to 463 s each on 16 vCPUs (AMD EPYC, Intel Xeon, Intel Xeon 6975P-C, Intel Xeon Platinum 8375C).", "r²SCAN+rVV10 relaxation of a molecule in our DFT code, with the learned potential PET-MAD choosing the steps (55 atoms): 225 s on 16 vCPUs (AMD EPYC).", "r²SCAN+rVV10 single point of a molecule in our DFT code, with a search for lower electronic states (55 atoms): 365 s on 16 vCPUs (Intel Xeon).", "search for the step's paths with the learned potential PET-MAD and D3(BJ) (143 atoms): 13,281 s on 16 vCPUs (AMD EPYC).", "searches for saddles and their ends with a learned potential, and not DFT, 2 runs (143 atoms): 37 to 430 s each on one shared H100.", "r²SCAN+rVV10 relaxation of a molecule in our DFT code, with the learned potential PET-MAD choosing the steps, 3 runs (4 to 28 atoms): 14 to 62 s each on 8 vCPUs (AMD EPYC).", "r²SCAN+rVV10 single point of a molecule in our DFT code, with a search for lower electronic states, 3 runs (4 to 28 atoms): 18 to 46 s each on 8 vCPUs (AMD EPYC).", "r²SCAN+rVV10 search for saddles and their ends in our DFT code, with the learned potential PET-MAD choosing the steps (143 atoms): 9,235 s on 16 vCPUs (Intel Xeon).", "rev-vdW-DF2 single point in our DFT code, with a search for lower electronic states, 2 runs (115 to 139 atoms): 109 to 190 s each on 16 vCPUs (AMD EPYC, Intel Xeon).", "RPBE single point in our DFT code, with a search for lower electronic states, 2 runs (115 to 139 atoms): 48 to 131 s each on 16 vCPUs (AMD EPYC).", "HSE06-D3(BJ) single point in our DFT code, with a search for lower electronic states (115 atoms): 240 s on 16 vCPUs (AMD EPYC).", "ωB97M-V single point in our DFT code, with a search for lower electronic states (115 atoms): 2,259 s on 16 vCPUs (Intel Xeon).", "rev-vdW-DF2 single point of a molecule in our DFT code, with a search for lower electronic states, 2 runs (4 to 28 atoms): 10 to 62 s each on 8 vCPUs (AMD EPYC, Intel Xeon).", "RPBE single point of a molecule in our DFT code, with a search for lower electronic states, 2 runs (4 to 28 atoms): 6 to 24 s each on 8 vCPUs (AMD EPYC, Intel Xeon).", "HSE06-D3(BJ) single point of a molecule in our DFT code, with a search for lower electronic states (4 atoms): 11 s on 8 vCPUs (AMD EPYC).", "ωB97M-V single point of a molecule in our DFT code, with a search for lower electronic states (4 atoms): 31 s on 8 vCPUs (AMD EPYC).", "HSE06-D3(BJ) single point of a molecule in our DFT code, with a search for lower electronic states (28 atoms): 18 s on one H100.", "ωB97M-V single point of a molecule in our DFT code, with a search for lower electronic states (28 atoms): 17 s on one H100.", "HSE06-D3(BJ) single point in our DFT code, with a search for lower electronic states (139 atoms): 25 s on one H100.", "ωB97M-V single point in our DFT code, with a search for lower electronic states (139 atoms): 45 s on one H100.", "rev-vdW-DF2 single points on 4 structures in our DFT code, with a search for lower electronic states (143 atoms): 308 s on 16 vCPUs (AMD EPYC).", "RPBE single points on 4 structures in our DFT code, with a search for lower electronic states (143 atoms): 334 s on 16 vCPUs (AMD EPYC 9755).", "HSE06-D3(BJ) single points on 4 structures in our DFT code, with a search for lower electronic states (143 atoms): 79 s on one H100.", "a run of our DFT code that needed more memory (115 atoms): 482 s on 16 vCPUs (AMD EPYC).", "ωB97M-V single points on 4 structures in our DFT code, with a search for lower electronic states (143 atoms): 198 s on one H100.", "r²SCAN+rVV10 force constants by finite differences in our DFT code, 5 runs (115 to 143 atoms): 994 to 1,734 s each on 16 vCPUs (AMD EPYC).", "r²SCAN+rVV10 force constants by finite differences in our DFT code, 2 runs (4 to 28 atoms): 44 to 804 s each on 8 vCPUs (AMD EPYC, AMD EPYC 9755)."]}